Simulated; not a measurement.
{"formula": "Sr2Pd4InAs3", "space_group": "P-4m2", "property": "relaxed structure and formation energy", "method": {"name": "r²SCAN", "program": "dft", "known_error": "On compounds other than oxides and halides in our tests, it missed measured formation enthalpies by 0.06 eV per atom and volumes by 1.6% on average. Its competing phases and elements may have used any of our builds. Put on one zero, their energies agreed within 0.13 meV per atom in nine of ten, but about one magnetic run in fifty ended in another state."}, "notes": ["A learned potential took the relaxation's first steps, and DFT finished it. No distortion of lower symmetry was looked for, except any that an order of spins or orbitals brings, so the crystal may be unstable against one.", "The hull is built from a list of measured and predicted phases of these elements, in the same method. Most of those were relaxed by a learned potential and then loosely by DFT, which in a few left the potential's cell as it was.", "In our tests the cohesive energies of 22 transition metals missed by 0.4 eV per atom on average, and a compound carries its elements' errors in proportion.", "The states at the Fermi level are averaged over about 0.1 eV.", "A label such as Pd1 counts that element's sites, in the structure's order.", "Our list of phases has no other structure of this formula, so none was compared."], "values": {"formation_energy_eV_per_atom": -0.801, "energy_above_hull_meV_per_atom": 76, "cohesive_energy_eV_per_atom": 3.9, "band_gap_eV": 0.0, "states_at_fermi_level_per_eV_per_atom": 0.54, "unenhanced_sommerfeld_coefficient_mJ_per_K2_per_mol_of_atoms": 1.27, "density_g_per_cm3": 7.59, "volume_Å3_per_atom": 20.59, "magnetic_order": "none", "dimensions_of_bonding": 3, "is_polar": false, "nearest_neighbours_Å": {"Pd–As": 2.48, "Pd–In": 2.67, "Sr–As": 3.32}, "neighbours": {"Sr": "6 As (4 at 3.32 and 2 at 3.56 Å), 8 Pd at 3.36 Å and 2 In at 3.56 Å [1 more As at 3.89 Å]", "Pd1 and Pd2": "4 As at 2.57 Å and 4 Pd at 3.10 Å [PdAs₄ tetrahedron, angles 106 to 117°]", "Pd3": "3 As (1 at 2.48 and 2 at 2.67 Å) and 2 In at 2.67 Å [PdAs₃, flat, with angles of 110 and 125°]", "In": "4 Pd at 2.67 Å and 4 As at 3.10 Å", "As1": "4 Pd at 2.67 Å, 4 In at 3.10 Å and 4 Sr at 3.56 Å [distorted AsPd₄In₄Sr₄ cuboctahedron]", "As2": "5 Pd (1 at 2.48 and 4 at 2.57 Å) and 4 Sr at 3.32 Å"}, "lowest_mixture_of_other_formulas": [{"formula": "Sr2Pd3As3", "space_group": "Immm", "share_of_atoms": 0.734, "formation_energy_eV_per_atom": -0.951, "structure_is_by_analogy": true}, {"formula": "Pd13In9", "space_group": "P-3m1", "share_of_atoms": 0.211, "formation_energy_eV_per_atom": -0.588, "structure_is_by_analogy": true}, {"formula": "Sr3In2As4", "space_group": "Pnnm", "share_of_atoms": 0.049, "formation_energy_eV_per_atom": -1.065, "structure_is_by_analogy": true}, {"formula": "InAs", "space_group": "F-43m", "share_of_atoms": 0.005, "formation_energy_eV_per_atom": -0.39, "structure_is_from": "the Materials Project"}], "energy_above_that_mixture_meV_per_atom": 76}, "structure": {"cell": {"a": 4.386, "c": 10.703}, "sites": [["Sr", "2g", 0, 0.5, 0.2377], ["Pd", "1a", 0, 0, 0], ["Pd", "1b", 0.5, 0.5, 0], ["Pd", "2g", 0, 0.5, 0.6422], ["In", "1c", 0.5, 0.5, 0.5], ["As", "1d", 0, 0, 0.5], ["As", "2g", 0, 0.5, 0.8743]], "relaxed_in": "r²SCAN", "before_relaxation": {"source": "a calculated one from the Alexandria database", "space_group": "P-4m2", "cell": {"a": 4.424, "c": 10.782}, "sites": [["Sr", "2g", 0, 0.5, 0.2371], ["Pd", "1a", 0, 0, 0], ["Pd", "1b", 0.5, 0.5, 0], ["Pd", "2g", 0, 0.5, 0.6436], ["In", "1c", 0.5, 0.5, 0.5], ["As", "1d", 0, 0, 0.5], ["As", "2g", 0, 0.5, 0.8751]]}}, "notes_on_the_results": {"notes": ["Through its 6 As, Sr shares faces with 2 Sr, edges with 2 Sr, 9 Pd and 2 In, and corners with 8 Sr (Sr–As–Sr 128 to 138°), 10 Pd and 4 In. Through their 4 As, Pd1 and Pd2 each share edges with 4 Sr and 4 Pd, and corners with 8 Sr and 8 Pd (Pd–As–Pd 117 to 122°). Through its 3 As, Pd3 shares edges with 5 Sr and 2 In, and corners with 2 Sr, 10 Pd (Pd–As–Pd 109 to 122°) and 4 In. Through its 4 As, In shares edges with 4 Sr, 4 Pd and 4 In, and corners with 8 Sr, 8 Pd and 4 In (In–As–In 180°).", "The formation energy is relative to fcc Sr (ferromagnetic in r²SCAN, unlike the real metal; the moments lower that metal by about 8 meV per Sr atom), fcc Pd (ferromagnetic in r²SCAN, unlike the real metal; the moments lower that metal by about 10 meV per Pd atom), tetragonal In and black As (not its usual form).", "No lower state came from starting with parallel or opposed spins."]}, "run_times": {"relaxation_and_ground_state": ["The learned potential PET-MAD, first guess at the structure, which DFT may not use (10 atoms): 13 s on 4 vCPUs (AMD EPYC).", "r²SCAN single point, 9 runs (10 atoms): from 13 s (192 k-points, light settings) to 28 s (432 k-points) on 4 vCPUs (AMD EPYC), summing to 2.9 min.", "r²SCAN single point, 3 runs (20 atoms, spin-polarised, light settings): from 23 s (96 k-points) to 42 s (128 k-points) on 16 vCPUs (AMD EPYC), summing to 89 s.", "r²SCAN relaxation (10 atoms, 196 k-points, 4 steps): 10 s on 16 vCPUs (AMD EPYC).", "r²SCAN single point with band energies (10 atoms, 256 k-points, bands at 121 k-points): 18 s on 16 vCPUs (AMD EPYC).", "Together these used 43 vCPU-minutes."]}}